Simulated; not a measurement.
{"formula": "Sm2Ni2In", "space_group": "Cmmm", "property": "plasma frequency and Fermi velocity", "method": {"name": "r²SCAN", "program": "Our DFT code and BoltzTraP2 26.3.1", "known_error": "In our tests on 28 metals, its plasma frequencies missed the measured ones by 13% in the median and were mostly too high, most of all in the magnets Fe and FeSn, at 1.7 and 2.6 times the measured."}, "notes": ["BoltzTraP2 interpolated the bands from 848 irreducible k-points. The sums over the Fermi surface are at 300 K, without spin–orbit coupling. The plasma frequency is Drude's, unscreened. All electrons are taken to have one mean free path λ, which isn't calculated. Correlations that make electrons heavier are left out.", "The remaining notes are on the crystal's structure and ground state.", "Sm is calculated as trivalent, with its 4f electrons held in the core, so their moment and levels are left out. Its PAW file is pslibrary's, regenerated with an added f projector that was set by agreement with VASP."], "values": {"plasma_frequency_eV": 4.14, "rms_fermi_velocity_1e5_m_per_s": 4.97, "resistivity_times_mean_free_path_1e-16_ohm_m2": 15.1, "lowest_plasma_frequency_eV": 2.72, "highest_plasma_frequency_eV": 5.0, "resistivity_times_mean_free_path_along_best_axis_1e-16_ohm_m2": 10.3, "resistivity_times_mean_free_path_along_worst_axis_1e-16_ohm_m2": 29.5}, "structure": {"cell": {"a": 3.924, "b": 14.378, "c": 3.762}, "sites": [["Sm", "4i", 0, 0.137, 0], ["Ni", "4j", 0, 0.2989, 0.5], ["In", "2c", 0.5, 0, 0.5]], "relaxed_in": "r²SCAN", "starting_structure": "a calculated one from the Materials Project"}, "ground_state": {"method": "r²SCAN", "program": "our DFT code", "energy_above_hull_meV_per_atom": 0, "magnetic_order_without_4f_moments": "none"}, "notes_on_the_results": {"notes": ["The plasma frequency is 5.00 eV along a, 4.35 along c and 2.72 along b, with a root mean square of 4.14.", "The resistivity times λ is 10.3 × 10⁻¹⁶ Ω m² along a, 14.5 along c and 29.5 along b, with a harmonic mean of 15.1."]}, "run_times": {"this_property": ["Our DFT code, r²SCAN single point with band energies, 4 runs (5 atoms, 448 k-points): from 13 s (bands at 132 k-points) to 20 s (bands at 335 k-points) on 4 vCPUs (AMD EPYC), summing to 69 s.", "Our DFT code, r²SCAN single point with band energies (5 atoms, 448 k-points, bands at 848 k-points): 12 s on 16 vCPUs (AMD EPYC).", "BoltzTraP2, band interpolation and Boltzmann transport, 3 runs (5 atoms, 6 bands): from 4 s (132 irreducible k-points) to 8 s (848 irreducible k-points) on 4 vCPUs (Intel Xeon), summing to 17 s.", "Together these used 8.9 vCPU-minutes."]}}